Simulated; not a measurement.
{"formula": "RuP2", "space_group": "Pnnm", "property": "point defect", "of": {"defect": "Ge on P's site"}, "method": {"name": "r²SCAN supercell at one k-point, searched from several starting structures in PBEsol, corrected for its size, and set against HSE06's band edges", "program": "VASP 6.6.1, with our DFT code for the band edges and the permittivity, and pydefect 0.10.1 for the correction", "known_error": "Twenty-four acceptors' levels were 0.26 eV from measured ones on average, and mostly too deep; formation energies were 0.5 eV off for Schottky and Frenkel pairs, nearly all in halides, and a like calculation of neutral oxygen vacancies was 0.8 eV off."}, "notes": ["Charges from +3 to −1 were calculated, in a supercell of 48 atoms whose images lie 9.7 Å apart. There, at one mean-value k-point, away from Γ, VASP relaxed 13 defect structures with PBEsol, and then, with r²SCAN, the best at each charge that the defect held. A relaxation stops, often at its first step in the second functional, once it is predicted to gain under 4 meV more in the first or 8 meV in the second, and that gain is counted. One that runs out of steps may have up to 50 meV left. The size correction (after Kumagai and Oba) uses a static permittivity of 26 to 33 by axis.", "This method has missed carriers that trap themselves on low-spin Co in its oxides, so it may miss one on Ru here, and a level near a band edge may in truth be deeper."], "caution": "Some of these results are doubtful; see the notes after them.", "structure": {"cell": {"a": 5.116, "b": 5.902, "c": 2.896}, "sites": [["Ru", "2a", 0, 0, 0], ["P", "4g", 0.1628, 0.3736, 0]], "relaxed_in": "r²SCAN", "starting_structure": "a measured one from the Crystallography Open Database"}, "values": {"host_band_gap_eV": 1.06, "stable_charges": null, "transition_levels": [{"charges": "0/-1", "above_valence_band_eV": null, "below_conduction_band_eV": null}], "formation_energy_with_fermi_level_at_valence_band_top_eV": {"0": null, "-1": 1.38}, "formation_energy_with_fermi_level_in_mid_gap_eV": 0.85, "growth_for_these_energies": {"favours_the_defect": "most", "chemical_potentials_from_elements_at_0_K_eV": {"Ge": 0.0, "P": -0.63}, "in_equilibrium_with": ["elemental Ge", "solid Ru₂Ge₃ from the Materials Project"]}, "unpaired_electrons": {"0": 1, "-1": 0}}, "ground_state": {"method": "r²SCAN", "program": "our DFT code", "energy_above_hull_meV_per_atom": 0, "magnetic_order": "none"}, "notes_on_the_results": {"notes": ["Aligned by the mean electrostatic potential, HSE06's valence-band top lies 0.35 eV below r²SCAN's, and its conduction-band bottom 0.07 eV above r²SCAN's, whose gap is 0.63 eV with the supercell's settings. Unless it is said below, a deep level stays put while those edges move, so its depth changes by that edge's shift.", "It isn't clear whether one of its orbitals shifts with a band edge from r²SCAN to HSE06, which leaves its donor level (between 0.75 and 1.06 eV below the conduction-band bottom) unsettled.", "At a charge of −1, it has 1 P at 2.30 Å and 3 Ru at 2.41 to 2.49 Å, where P had 1 P at 2.24 Å and 3 Ru at 2.37 Å. At a charge of +1, it has 3 P at 2.36 to 2.87 Å and 3 Ru at 2.44 to 2.54 Å, where P had 3 P at 2.24 to 2.90 Å and 3 Ru at 2.37 Å.", "The energy at a charge of +1 turns on whether one of its orbitals shifts with a band edge from r²SCAN to HSE06, so neither that nor its levels are settled. The charge 0 misses being stable by 0.23 eV. But its hole is taken to move with the valence-band top from r²SCAN to HSE06, which adds 0.35 eV, while those at +1 aren't, in much the same structure. So it may be stable, and its energy and levels aren't settled. Whether a charge more positive than 0 is stable isn't known, since that turns on an energy that this method can't give.", "These numbers aren't settled, and are only for information. The charges that came out stable are +1 and −1. With the Fermi level at the valence-band top, the formation energy came out at 2.47 eV at a charge of +3, 1.91 eV at +2, 0.77 eV at +1 and 1.31 eV at 0. Counted from the valence-band top, the runs put the level (+1/−1) at 0.30 eV.", "Its structure at a charge of 0 isn't described here, and may differ by bonds that are broken or made. Only the nearest neighbours are listed, so longer bonds may be left out.", "The remaining notes are on the crystal's structure and ground state.", "At its size, the gap in r²SCAN is typically 20 to 40% too narrow, by our tests, and can be under half the real one."]}, "run_times": {"this_property": ["Our DFT code, r²SCAN single point (6 atoms, 108 k-points): 4 s on 4 vCPUs (AMD EPYC).", "Our DFT code, HSE06 single point with band energies (6 atoms, 250 k-points, bands at 5 k-points): 52 s on 16 vCPUs (AMD EPYC).", "Our DFT code, r²SCAN single point with band energies (6 atoms, 250 k-points, bands at 4 k-points): 5 s on 4 vCPUs (AMD EPYC).", "Our DFT code, r²SCAN DFPT Γ-point phonons, permittivity and Born charges with their ground state (6 atoms, 270 k-points, further k-points of its own for the field's response): 18 s on 16 vCPUs (AMD EPYC).", "pydefect, finite-size charge corrections, 15 runs: 2 to 3 s each on 4 vCPUs, summing to 40 s.", "Its runs, timed or not, include those on the perfect crystal, and any on an element, but not those behind its hull of competing phases."]}}